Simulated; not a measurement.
{"formula": "La3Au4Zn2", "space_group": "Amm2", "property": "plasma frequency and Fermi velocity", "method": {"name": "r²SCAN", "program": "The DFT code and BoltzTraP2 26.3.1", "known_error": "In our tests on 28 metals, its plasma frequencies missed the measured ones by 13% in the median and were mostly too high, most of all in the magnets Fe and FeSn, at 1.7 and 2.6 times the measured."}, "notes": ["BoltzTraP2 interpolated the bands from 430 irreducible k-points. The sums over the Fermi surface are at 300 K, without spin–orbit coupling. The plasma frequency is Drude's, unscreened. All electrons are taken to have one mean free path λ, which isn't calculated. Correlations that make electrons heavier are left out."], "caution": "The crystal's structure or ground state is in some doubt; see the notes after the results.", "structure": {"cell": {"a": 4.029, "b": 13.108, "c": 7.968}, "sites": [["La", "2a", 0, 0, 0], ["La", "4d", 0, 0.1924, 0.3803], ["Au", "2a", 0, 0, 0.6181], ["Au", "2b", 0.5, 0, 0.3237], ["Au", "4e", 0.5, 0.1768, 0.074], ["Zn", "4e", 0.5, 0.1238, 0.714]], "relaxed_in": "r²SCAN", "starting_structure": "a guess, made by putting other elements into another crystal's structure, and relaxing or resizing it with learned potentials"}, "values": {"plasma_frequency_eV": 3.77, "rms_fermi_velocity_1e5_m_per_s": 4.48, "resistivity_times_mean_free_path_1e-16_ohm_m2": 16.2, "lowest_plasma_frequency_eV": 3.65, "highest_plasma_frequency_eV": 3.89, "resistivity_times_mean_free_path_along_best_axis_1e-16_ohm_m2": 14.5, "resistivity_times_mean_free_path_along_worst_axis_1e-16_ohm_m2": 18.0}, "ground_state": {"method": "r²SCAN", "program": "dft", "energy_above_hull_meV_per_atom": 36, "magnetic_order": "none"}, "notes_on_the_results": {"notes": ["The plasma frequency is 3.89 eV along a, 3.77 along c and 3.65 along b, with a root mean square of 3.77. On their own k-mesh, these sums have 0.63 states per eV and atom at the Fermi level.", "The resistivity times λ is 14.5 × 10⁻¹⁶ Ω m² along a, 16.5 along c and 18.0 along b, with a harmonic mean of 16.2.", "The remaining notes are on the crystal's structure and ground state.", "The crystal lies 36 meV per atom above another structure of this formula, one from OQMD in space group C2/m."]}, "run_times": {"this_property": ["r²SCAN single point with band energies (9 atoms, 224 k-points, bands at 73 k-points): 57 s on 4 vCPUs (Intel Xeon).", "r²SCAN single point with band energies, 4 runs (9 atoms, 224 k-points): from 20 s (bands at 176 k-points) to 33 s (bands at 320 k-points) on 16 vCPUs (AMD EPYC), summing to 1.8 min.", "BoltzTraP2, band interpolation and Boltzmann transport, 3 runs (9 atoms, 6 bands): from 3 s (73 irreducible k-points) to 5 s (430 irreducible k-points) on 4 vCPUs (Intel Xeon), summing to 11 s.", "Together these used 33 vCPU-minutes."]}}